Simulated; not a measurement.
{"film": "amorphous In–Ga–Zn oxide (In:Ga:Zn = 1:3:6)", "defect": "one F in place of an O", "series": "F atoms in place of O in amorphous In–Ga–Zn oxide (In:Ga:Zn = 1:3:6), from site to site", "method": "Plane-wave PAW DFT in our DFT code, at the one k-point (¼, ¼, ¼) and at the film's own fixed lattice. r²SCAN found the structures, with the middle of a smooth cutoff at 330 eV in the searches and then at 540 eV. HSE06, DD-PBE0 and HISS are single points at those structures, at 510 eV. DD-PBE0 has 1/ε∞ = 0.288 of exact exchange, by the film's calculated ε∞, and HISS is a double range-separated hybrid. An even number of electrons was relaxed without spin, and then tested for a lower magnetic state in r²SCAN, but not in the hybrids. \"HSE06, relaxed\" is no single point, but has each structure converged again in HSE06. At each charge DFT relaxed starting structures about the site. Where a first round of those gave a form of the wanted sort, with an even number of electrons, a learned potential proposed more. The lowest form of that sort was taken, which needn't be the lowest in the cell. Where hops were searched, it then settled, step by step, into any lower minimum that it reaches with its charge kept, either over less than 0.2 eV or, if that minimum is no hop away, by a way no higher than its lowest hop. The film wasn't annealed about it. At +1 it's the ion F⁻ at the chosen O's site, or within 2.5 Å of it. At −1, r²SCAN searched for a form that traps two further electrons on metals, of which one lies within 4.2 Å of that site or of the ion. Where there is none, or the level (+1/−1) lies over the conduction edge, it's a shallow donor as far as this search shows, and any such trap is at most metastable. Its starts had the ion at or beside its site, so that form and level are for an ion that has had no time to diffuse away. Parting into a neutral vacancy and a distant ion is often lower, and is estimated apart, where both were calculated. That adds the vacancy's formation energy to that of the added ion that is its cell's lowest in r²SCAN, with no interaction or barrier. Charge 0 wasn't searched, since all three traps of one electron that we tested gave it to the band in a larger cell. A formation energy has the Fermi level at the same method's conduction edge, counts F from ½F₂ and O from ½O₂ at rest, and has Kumagai and Oba's correction for a charge's images. A level (q/q′) is the Fermi level at which those charges' lowest forms tie. Unless they say otherwise, levels are counted from the same method's conduction edge in the perfect cell, with its atoms at rest, so a positive one is in the band. The valence edge is that cell's highest filled level, and a level under it means that the holes would rather be in the band. Two charges' forms may lie at different places, and what is calculated from both then includes the energy of that move. The edges are from a 2×2×2 mesh through Γ. Electrons that spread over more than a quarter of the atoms are the band's, and give no value. Atoms' charges and spins, lengths and harmonic wavenumbers are r²SCAN's, the last with all but the defect's own atoms held. A free energy adds the ideal gases, those atoms' modes and an O₂'s spin states, less the chosen O's three modes for each O of the film that those atoms include or replace, and no other change in the film's vibrations or edges. To see whether the glass itself had relaxed, each of r²SCAN's forms was undone and relaxed, which can miss a gain. A form one hop away wasn't, and may include one. It's the end of a hop that was recorded, and others may end lower. In, Ga and Zn count as bonded to O, F or N within 2.65, 2.35 and 2.5 Å, and to Cl within 0.35 more. Two anions are bonded within 2.1 Å, or 2.3 with Cl. A metal's count of O leaves out an added O₂. Its bond to O is broken or made if it passes that length by 0.15 Å on both sides. Coordinates are in Å from the middle of the defect's anions, or from the O that has most of a lone hole, as are a form's distances to the chosen site and to other forms. The film's change leaves out any atom that is added or taken out, with its bonds.", "film's_making": "The film is modelled by 8 cubic, periodic and stoichiometric cells of 154 atoms, with no surface and no hydrogen of their own. A learned potential cooled each from a melt, at 10 K/ps from 1,900 to 700 K, at no pressure. r²SCAN relaxed the cells to zero pressure, though a cube keeps a shear stress of about 1 GPa, and aged them: it put a vacancy (neutral, and +2) or a proton at each O, or a hydride beside each metal atom, relaxed, undid that and relaxed again, and kept any form that was over 0.04 eV lower with no O–O or metal–metal bond. A wider search can still find lower ones. A sputtered or ALD film isn't made so, and its structure may differ.", "known_errors": "At 30 sites of ten such defects in three compositions, r²SCAN's search was repeated with up to twice the starts and other random shakes. Of their 55 forms, 51 kept their energy within 0.05 eV. The other four differed by 0.3 to 0.5 eV (20 to 35% of r²SCAN's mean gap), two each way, so a search can miss a lower form. The two that fell were among the five traps beside F or Cl, so the level (+1/−1) may well be too high, there by 0.15 eV. In cells four times as large, relaxed again in r²SCAN at the lower cutoff and with no new search, 55 formation energies moved by 0.13 eV, and 39 levels by 0.12 (root mean squares; both about 9% of that gap). Those of charged added O, of two holes and of two trapped electrons moved by up to 0.5. At the same structures, 16 r²SCAN levels differed in VASP by 0.04 eV, and 47 formation energies by 0.08 (root mean squares; 3 and 6% of that gap). From each method's conduction edge, 27 two-electron levels of added O, and of N, F or Cl in an O's place, lay on average 0.60 eV higher in r²SCAN than in the RPA with G₀W₀'s edge, and 0.42 higher in HSE06 (20 and 14% of G₀W₀'s gap). DD-PBE0's and HISS's differed from the RPA's by 2 and 4% of it (root mean squares).", "lab_check": "No energy or level of this defect in an amorphous film was compared with a measurement, so those and their trends with composition are unchecked. In crystals, the enthalpies of making ZnF₂ and GaF₃ from their metals' oxides and F₂, with O₂ given off, were compared with measured ones, at 298 K and with r²SCAN's harmonic modes. HSE06's were 2.5% off (0.05 eV for each F; a root mean square), within our bar of 0.2 eV, r²SCAN's and DD-PBE0's 3%, and HISS's 6%. In crystalline In₂O₃ and ZnO, r²SCAN's search found no form that traps further electrons. That agrees with measured films of In₂O₃ and (Mg,Zn)O, in which F is a shallow donor, though most of their F gives no carrier. HSE06's gap of amorphous InGaZnO₄ is 21% under measured ones, and DD-PBE0's and HISS's are 8 to 9% over.", "cell": {"atoms": "In7 Ga21 Zn42 O84", "side_Å": 12.53, "film's_density_g/cm³": 5.44}, "site": "cell 1, site 88 (Ga2Zn), an O that was chosen at random, apart from its cell's others", "that_O_in_the_perfect_film": {"its_metals_(and_how_many_O_each_has)": "Ga at 1.82 Å (4 O), Ga at 1.90 Å (5 O), Zn at 2.02 Å (5 O)", "Bader_charge_e": -1.33, "electron's_potential_energy_over_the_mean_at_O_eV": 0.18, "atoms_within_3.5_Å_of_it_xyz": "O 0.00 0.00 0.00; Ga 0.20 -1.09 1.44; Ga -0.08 -0.14 -1.89; Zn -0.14 2.01 0.09; O 0.30 1.74 -1.91; O -1.39 -1.42 -2.01; O 1.74 -0.31 2.22; O -1.48 -0.92 2.27; O -2.07 2.00 0.99; Zn 2.53 1.18 1.24; O 1.55 -0.75 -2.55; Ga -2.70 0.34 1.53; O 1.31 2.75 1.14; O 0.87 -2.77 1.76; O 3.15 1.07 -0.71"}, "cell's_gap_eV": {"r²SCAN": 1.19, "HSE06": 2.36, "DD-PBE0": 3.43, "HISS": 3.23, "HSE06, relaxed": 2.4}, "calculated_static_permittivity_in_the_correction": 11.7, "charges": [{"charge": "+1", "starting_structures": "22", "it_is": "a fluoride ion", "its_anions": [{"atom": "F", "its_metals_(and_how_many_O_each_has)": "Ga at 1.86 Å (3 O), Ga at 2.26 Å (4 O), Zn at 2.35 Å (4 O)", "Bader_charge_e": -0.8}], "from_the_chosen_site_Å": 0.2, "film's_change": {"furthest_move": "Ga by 0.34 Å"}, "atoms_within_3.5_Å_xyz": "F 0.00 0.00 0.00; Ga 0.16 -0.99 1.56; Ga -0.18 0.14 -2.25; Zn -0.21 2.34 0.06; O 0.31 1.86 -1.76; O -1.46 -1.14 -1.97; O 1.67 -0.13 2.19; O -1.53 -0.73 2.23; O 1.47 -0.59 -2.61; Zn 2.49 1.37 1.26; O -2.08 2.15 0.94; Ga -2.77 0.52 1.52; O 0.84 -2.65 1.76; O 1.25 2.93 1.13; O 3.11 1.23 -0.70", "its_own_atoms'_wavenumbers_cm⁻¹": [475, 205, 151], "formation_energy_eV": {"r²SCAN": -0.99, "HSE06": -0.78, "DD-PBE0": -0.36, "HISS": -0.51, "HSE06, relaxed": -0.75}, "of_which_the_images'_correction_in_r²SCAN_eV": 0.13, "to_add_for_a_free_energy_eV": {"against": "1 bar of F₂ and 0.2 bar of O₂", "100 °C": -0.07}}, {"charge": "−1", "starting_structures": "43, of which 21 shared their charge with a band, or had no bond to hold it and 1 trapped their charge on other atoms", "it_is": "a fluoride ion, with two electrons trapped near it", "its_anions": [{"atom": "F", "its_metals_(and_how_many_O_each_has)": "Zn at 1.97 Å (4 O), Ga at 2.13 Å (3 O), Ga at 2.19 Å (4 O)", "Bader_charge_e": -0.81}], "trapped_electrons": {"of_the_highest_filled_level": "Zn with 2 O has 22% (and gains 0.50 e), Ga with 3 O has 20% (and gains 0.59 e)", "closest_of_those_metals": "Zn–Ga at 2.37 Å, against 4.14 in the perfect film"}, "from_the_chosen_site_Å": 0.82, "film's_change": {"furthest_move": "Zn by 1.56 Å", "move_over_0.5_Å": "2 Zn and 3 O", "bonds_broken": "3 Zn–O", "bonds_made": "1 Zn–O"}, "atoms_within_3.5_Å_xyz": "F 0.00 0.00 0.00; Zn 0.47 1.89 -0.32; Ga 0.75 -1.74 0.97; Ga -1.91 0.03 1.06; O -1.59 1.82 0.63; O -0.89 -1.33 1.96; O 1.05 1.30 -2.13; Ga 0.52 -0.35 -2.76; O -0.62 -1.68 -2.30; O 2.30 -0.78 1.70; Zn 0.42 -2.83 -1.11; O 1.96 2.40 0.77; O -3.02 -1.19 0.29; Zn 3.15 0.79 0.89; O -1.98 1.77 -2.24", "its_own_atoms'_wavenumbers_cm⁻¹": [412, 252, 155], "trapped_electrons'_Kohn–Sham_level_from_the_conduction_edge_eV": {"r²SCAN": -0.4, "HSE06": -1.1, "DD-PBE0": -2.06, "HISS": -1.65, "HSE06, relaxed": -1.09}, "formation_energy_eV": {"r²SCAN": 0.47, "HSE06": 0.28, "DD-PBE0": -0.17, "HISS": -0.04, "HSE06, relaxed": 0.25}, "of_which_the_images'_correction_in_r²SCAN_eV": 0.11, "to_add_for_a_free_energy_eV": {"against": "1 bar of F₂ and 0.2 bar of O₂", "100 °C": -0.07}}], "between_the_charges'_forms_in_r²SCAN_Å": {"+1 and −1": 1.0}, "levels_from_the_conduction_edge_eV": {"(+1/−1)": {"r²SCAN": 0.73, "HSE06": 0.53, "DD-PBE0": 0.1, "HISS": 0.24, "HSE06, relaxed": 0.5}}, "stablest_of_these_charges_at_the_conduction_edge,_before_any_hop": {"r²SCAN": "+1", "HSE06": "+1", "DD-PBE0": "+1", "HISS": "+1", "HSE06, relaxed": "+1"}, "those_methods_agree_on_it": true, "formation_energy_of_this_site's_bare_vacancy,_before_any_settling_elsewhere,_by_charge_eV": {"+2": {"r²SCAN": 3.7, "HSE06": 3.99, "DD-PBE0": 4.94, "HISS": 4.91, "HSE06, relaxed": 4.05}, "0": {"r²SCAN": 3.54, "HSE06": 3.36, "DD-PBE0": 3.41, "HISS": 3.64, "HSE06, relaxed": 3.35}}, "energy_of_filling_it_from_½F₂,_with_electrons_at_the_conduction_edge_eV": {"from charge 0 to +1": {"r²SCAN": -4.53, "HSE06": -4.14, "DD-PBE0": -3.77, "HISS": -4.15, "HSE06, relaxed": -4.1}, "from charge +2 to +1": {"r²SCAN": -4.69, "HSE06": -4.77, "DD-PBE0": -5.3, "HISS": -5.43, "HSE06, relaxed": -4.79}}, "if_it_parts_into_that_vacancy_and_a_distant_ion": {"added_ions_compared_in_this_cell": 2, "formation_energy_of_the_lowest_at_−1_eV": {"r²SCAN": -4.24, "HSE06": -4.24, "DD-PBE0": -4.76, "HISS": -4.91, "HSE06, relaxed": -4.27}, "its_sum_with_the_neutral_vacancy's_eV": {"r²SCAN": -0.7, "HSE06": -0.89, "DD-PBE0": -1.35, "HISS": -1.28, "HSE06, relaxed": -0.91}, "that_sum_over_the_searched_form_at_−1_eV": {"r²SCAN": -1.17, "HSE06": -1.17, "DD-PBE0": -1.18, "HISS": -1.23, "HSE06, relaxed": -1.16}, "level_(+1/−1)_with_that_sum,_from_the_conduction_edge_eV": {"r²SCAN": 0.15, "HSE06": -0.05, "DD-PBE0": -0.49, "HISS": -0.38, "HSE06, relaxed": -0.08}}, "notes": ["At charge −1, in r²SCAN, the highest filled level lies within 0.55 eV of the conduction edge, so in a larger cell the band may take its electrons.", "At charge −1, r²SCAN's search also reached a form that is 0.73 eV lower, but isn't counted, as it traps its charge on other atoms.", "In r²SCAN, HSE06, DD-PBE0, HISS and relaxed HSE06 it's a shallow donor here, unless the ion can leave its site behind, and this form at −1 is at most metastable."], "note_on_the_runs": "A run of rough relaxations has up to four, with the time of all and the steps of the longest.", "run_times": ["rough r²SCAN relaxations of a search, in our DFT code, 28 runs (154 atoms): 85 to 2,796 s each on 4 vCPUs (AMD EPYC, Intel Xeon).", "relaxations with a learned potential, and not DFT (154 atoms): 5 s on one shared H100.", "r²SCAN relaxation and single point, in our DFT code, 2 runs (154 atoms): 313 to 368 s each on 8 vCPUs (Intel Xeon).", "single points in HSE06, DD-PBE0, HISS, with the search for lower states, in our DFT code, 2 runs (154 atoms): 75 to 98 s each on one H100.", "HSE06 relaxation and single point, in our DFT code, 2 runs (154 atoms): 23 s each on one H100.", "r²SCAN force constants by finite differences, in our DFT code, 3 runs (154 atoms): 146 to 353 s each on 8 vCPUs (AMD EPYC, Intel Xeon).", "the molecule F₂ in each method, with its modes, in our DFT code (2 atoms): 238 s on 8 vCPUs (AMD EPYC 9755).", "the molecule O₂ in each method, in our DFT code (2 atoms): 270 s on 8 vCPUs (AMD EPYC).", "rough r²SCAN relaxations of a search, in our DFT code (154 atoms): 11 s on one H200.", "r²SCAN relaxation and single point, in our DFT code (154 atoms): 17 s on one H200.", "single points in HSE06, DD-PBE0, HISS, with the search for lower states, in our DFT code (154 atoms): 40 s on one H200.", "HSE06 relaxation and single point, in our DFT code (154 atoms): 32 s on one H200.", "single points in r²SCAN, HSE06, DD-PBE0, HISS, with the search for lower states, in our DFT code (154 atoms): 99 s on one H200.", "single points in HSE06, with the search for lower states, in our DFT code (154 atoms): 35 s on one H200."]}